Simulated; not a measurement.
{"formula": "NbPt3Al2", "space_group": "P4/mmm", "property": "electric field gradients and quadrupole couplings", "method": {"name": "r²SCAN", "program": "dft", "known_error": "These runs use's own PAW data, which differ from the ground state's."}, "notes": ["The gradients are for atoms at rest. Vzz is the tensor's principal value of largest size. A coupling is the size of eQVzz/h, for the isotope's tabulated quadrupole moment Q (Stone, IAEA, INDC(NDS)-0833, 2021). A site's number counts its element's sites in the structure's order.", "Spin–orbit coupling is left out, which can move the gradients at and beside Pt. In our tests it moved some heavy elements' by next to nothing, and Bi's in Bi₂Se₃ by over half."], "caution": "Some of these results are doubtful; see the notes after them.", "values": {"sites": {"Nb": {"Vzz_1e21_V_per_m2": 0.57, "asymmetry": 0.0, "isotope": "93Nb", "quadrupole_coupling_size_MHz": 4.38, "highest_NQR_line_MHz": 0.73}, "Pt1": {"Vzz_1e21_V_per_m2": 13.0, "asymmetry": 0.0, "Vzz_axis": "along c"}, "Pt2": {"Vzz_1e21_V_per_m2": -3.65, "asymmetry": 0.0, "Vzz_axis": "along c"}, "Al": {"Vzz_1e21_V_per_m2": -0.62, "asymmetry": 0.0, "isotope": "27Al", "quadrupole_coupling_size_MHz": 2.19, "highest_NQR_line_MHz": 0.658}}}, "structure": {"cell": {"a": 2.828, "c": 11.197}, "sites": [["Nb", "1a", 0, 0, 0], ["Pt", "1d", 0.5, 0.5, 0.5], ["Pt", "2h", 0.5, 0.5, 0.1861], ["Al", "2g", 0, 0, 0.3393]], "relaxed_in": "r²SCAN", "starting_structure": "a calculated one from the Alexandria database"}, "ground_state": {"method": "r²SCAN", "program": "dft", "energy_above_hull_meV_per_atom": 70, "magnetic_order": "none"}, "notes_on_the_results": {"notes": ["By Löwdin's projections in the DFT code, Pt1's d orbitals hold 9.05 electrons, and dxy + dx²−y² − (dxz + dyz)/2 − dz² is −0.06, with z along the axis of Vzz; Pt2's d orbitals hold 8.95 electrons, and dxy + dx²−y² − (dxz + dyz)/2 − dz² is −0.02, with z along the axis of Vzz. These counts move charge from anions to cations, so they compare only between sites with like neighbours, and to about 0.03 electron. A positive imbalance makes Vzz more positive, but uneven p orbitals, which aren't counted, often outweigh it.", "The gradient at Pt1 and Pt2 is what is left of large parts that cancel.", "At Nb and Al, a coarser mesh of k-points may change the gradient by up to a quarter, or by 0.04 × 10²¹ V/m² where it is small.", "We haven't compared a gradient at Pt1 and Pt2 with measurement, so the known error doesn't cover it.", "The remaining notes are on the crystal's structure and ground state.", "The crystal's relaxation moved far from the starting structure."]}, "run_times": {"this_property": ["r²SCAN single point with electric field gradients (6 atoms, 4,410 k-points): 64 s on 4 vCPUs (Intel Xeon).", "r²SCAN single point with electric field gradients on a coarser k-mesh as a check (6 atoms, 1,936 k-points): 13 s on 4 vCPUs (Intel Xeon).", "r²SCAN single point (6 atoms, 972 k-points): 8 s on 4 vCPUs (AMD EPYC).", "Together these used 5.7 vCPU-minutes."]}}